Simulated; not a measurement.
{"material": "amorphous Si₈₆Ge₁₄ oxide", "nominal_atomic_percent": {"Ge": 4.67, "O": 66.67, "Si": 28.67}, "how_its_cells_were_made": "The learned potential PET-MAD-S 1.6 cooled 6 melts of about 100 atoms (starting temperature 4200 to 4500 K) at 92 to 99 K/ps, with its pressure corrected to DFT's, to 45% of their starting temperature, and then to 300 K in a few ps. VASP, in r²SCAN+rVV10 without spin, then relaxed each glass's atoms and volume at 0 K. Springs kept the hot anions from pairing. So fast a quench leaves more disorder than a real glass has, and the composition may really crystallise or unmix.", "cell": "Number 2 of 6. One cell's values scatter about the glass's.", "atoms_in_the_cell": {"Ge": 4, "O": 66, "Si": 29}, "structure": {"method": "A learned potential's quench, last relaxed in r²SCAN+rVV10 by our DFT code.", "cubic_cell_side_angstrom": 11.417, "positions_angstrom": {"Ge": [[6.77, 1.34, 4.33], [5.99, 3.12, 6.9], [0.42, 2.03, 7.79], [9.7, 6.12, 4.86]], "O": [[4.97, 7.47, 9.38], [4.44, 0.43, 7.93], [4.22, 11.13, 3.04], [3.97, 9.64, 5.28], [3.14, 4.13, 0.54], [10.05, 5.36, 3.34], [6.02, 11.24, 1.08], [8.35, 3.43, 1.83], [5.07, 1.57, 10.23], [8.17, 1.12, 3.33], [1.04, 2.58, 4.55], [11.39, 5.53, 9.93], [1.14, 1.6, 2.12], [5.72, 1.82, 3.03], [11.17, 6.73, 5.59], [0.43, 0.34, 11.35], [5.36, 8.84, 0.26], [9.6, 7.48, 10.63], [6.69, 8.77, 4.07], [0.11, 9.09, 4.31], [5.99, 10.64, 9.89], [0.39, 3.77, 8.08], [6.17, 6.86, 2.33], [4.28, 2.81, 6.83], [7.47, 7.07, 7.2], [9.12, 10.05, 3.82], [6.52, 6.22, 4.84], [8.68, 5.17, 5.89], [4.76, 4.0, 9.87], [2.93, 8.42, 10.76], [4.17, 1.83, 1.2], [3.57, 0.73, 5.42], [1.87, 3.19, 10.03], [0.71, 4.2, 2.36], [6.04, 11.32, 4.99], [10.01, 1.49, 1.49], [4.36, 7.42, 4.06], [7.86, 9.5, 11.35], [2.03, 1.48, 7.43], [3.03, 3.27, 3.04], [11.2, 10.67, 2.22], [6.97, 2.52, 5.58], [5.18, 4.37, 1.99], [8.34, 8.91, 8.81], [11.01, 6.2, 1.02], [9.27, 4.75, 11.09], [10.73, 2.01, 6.45], [0.87, 6.77, 3.21], [8.88, 7.55, 4.36], [8.19, 9.39, 6.2], [2.51, 5.37, 9.47], [11.04, 0.28, 4.58], [2.09, 7.78, 5.35], [7.14, 3.06, 10.92], [10.01, 2.68, 3.89], [6.64, 2.61, 8.43], [5.97, 9.16, 7.61], [3.36, 9.24, 8.31], [6.23, 4.82, 6.99], [11.16, 0.86, 8.9], [4.28, 7.42, 6.71], [3.41, 10.99, 10.24], [4.52, 6.4, 0.33], [1.11, 10.0, 9.48], [7.0, 5.42, 0.47], [10.1, 10.15, 10.23]], "Si": [[0.0, 0.67, 1.44], [7.97, 4.13, 0.4], [11.39, 5.63, 2.47], [6.34, 10.08, 11.38], [3.54, 1.35, 6.91], [7.5, 8.66, 7.47], [4.72, 0.19, 9.51], [1.46, 2.92, 3.02], [5.67, 5.76, 1.29], [1.08, 4.51, 9.35], [10.71, 10.36, 3.73], [5.94, 2.86, 9.87], [3.65, 8.06, 5.35], [5.03, 0.72, 2.03], [4.65, 8.3, 8.02], [0.7, 7.62, 4.59], [2.65, 9.64, 9.72], [3.93, 3.37, 1.71], [4.45, 11.03, 4.66], [11.4, 11.07, 9.97], [11.03, 1.87, 4.88], [8.21, 8.99, 4.62], [3.21, 4.15, 10.35], [9.11, 2.23, 2.61], [5.96, 7.34, 3.83], [4.43, 7.77, 10.9], [10.28, 6.03, 11.01], [7.21, 5.82, 6.23], [8.99, 8.97, 10.28]]}}, "density": {"method": "The volume that VASP's r²SCAN+rVV10 gave after the learned potential's quench.", "known_error": "It was 4% from the measured density (root mean square) in 45 oxide glasses and dense films.", "g_per_cm3": 2.41}, "thermal_conductivity": {"method": "Calculated by the harmonic theory of Allen and Feldman, in r²SCAN+rVV10 without spin, by our plane-wave PAW DFT code. That relaxed the cell's atoms again at its volume, to 0.003 eV/Å, and found its force constants by perturbation theory, at 500 eV and Γ. They were interpolated to 4×4×4 wavevectors, with the long-ranged forces of the Born charges. A mode's diffusivity sums its couplings to the others by the heat flux, and we gave that sum's delta function a Gaussian's standard deviation of 1.5 meV, which is four spacings of the lower half of the modes. The modes have Bose–Einstein statistics, and the structure is frozen at every temperature. Anharmonicity, the long free paths of sound waves, any electrons' heat and a film's interfaces are left out.", "known_error": "It usually reads low, and it failed its check on films. For about 55 bulk oxide glasses at room temperature, it gave a median 0.8 of the measured value, and 0.65 to 1.1 for eight in ten. About a quarter of those were measured as diffusivities, which we multiplied by our own heat capacities. For 19 oxide and nitride films the median was 0.8 too, but that range was 0.5 to 1.6, and it predicted the changes between one laboratory's films no better than assuming none. In–Zn and In–Ga–Zn oxides read 0.45 to 0.75, and no oxide of Hf or Zr could be checked. Other temperatures are nearly unchecked, and the cold values can be much lower still, as Si₃N₄'s was at 100 K.", "at_300_k_w_per_m_k": 0.885, "along_x_y_and_z_at_300_k_w_per_m_k": [0.908, 0.871, 0.875], "by_temperature_w_per_m_k": {"100 K": 0.462, "150 K": 0.63, "200 K": 0.743, "250 K": 0.824, "300 K": 0.885, "400 K": 0.968, "500 K": 1.02, "600 K": 1.06}}, "dielectric_response": {"method": "Perturbation theory in r²SCAN+rVV10 by our DFT code, on a shifted 2×2×2 mesh, with the ions' part from the harmonic modes at Γ. One soft mode can dominate that part in a cell.", "known_error": "These weren't themselves checked against measurements. In 356 oxide cells both constants were a median 2% above those of a method in VASP, whose static constant erred by about 25% against measured oxides. That one was 1.6 to 1.8 times too high for five of nine films with much La or Zr, and only 0.4 to 0.6 of the four highest measured constants, those of Nb₂O₅, SrTa₂O₆, LaLuO₃ and a bismuth borate.", "electronic_dielectric_constant": 2.2, "static_dielectric_constant": 3.95, "mean_born_charges_e": {"Ge": 3.17, "O": -1.6, "Si": 3.21}}, "run_times": ["r²SCAN+rVV10 relaxation, perturbation theory with a field and Allen–Feldman sums in our DFT code (99 atoms): 404 s on 16 vCPUs (AMD EPYC)."]}